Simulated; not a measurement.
{"formula": "CeRu2SiC", "space_group": "Cmcm", "property": "band gap", "method": {"name": "HSE06, without phonons or spin–orbit coupling", "program": "dft", "known_error": "In our tests HSE06 closed several narrow gaps, of up to 0.3 eV, and an optical one of 0.75 eV. A zero can also be false where the real crystal has a lower symmetry."}, "notes": ["The remaining notes are on the crystal's structure and ground state.", "r²SCAN leaves the 4f electron of trivalent Ce at the Fermi level, which can make an insulator a metal. A partly filled 4f shell has several states in r²SCAN, and a calculation can end in one that is up to 0.1 eV per atom above the lowest.", "r²SCAN can give a metal moments that are too large, or that the real one lacks, and can choose the wrong order."], "caution": "The crystal's structure or ground state is in some doubt; see the notes after the results.", "structure": {"cell": {"a": 3.921, "b": 11.129, "c": 7.104}, "sites": [["Ce", "4c", 0, 0.4471, 0.25], ["Ru", "8f", 0, 0.1641, 0.0575], ["Si", "4c", 0, 0.7272, 0.25], ["C", "4a", 0, 0, 0]], "relaxed_in": "r²SCAN", "starting_structure": "a calculated one, made by putting other elements into a structure from the Materials Project or the Crystallography Open Database and relaxing it with the learned potential PET-OMat"}, "values": {"band_gap_eV": 0.0}, "ground_state": {"method": "r²SCAN", "program": "dft", "energy_above_hull_meV_per_atom": 0, "band_gap_eV": 0.0, "magnetic_order": "antiferromagnetic", "kind_of_order_is_decided_in_this_method": false}, "notes_on_the_results": {"notes": ["The remaining notes are on the crystal's structure and ground state.", "The magnetic order is undecided, since the lowest states are too close to rank with confidence."]}, "run_times": {"this_property": ["HSE06 single point with band energies, 2 runs (20 atoms, 48 k-points, bands at 14 k-points, spin-polarised): 28 to 44 min each on 16 vCPUs (Intel Xeon).", "PBEsol+U single point, 2 runs (20 atoms, 12 k-points, spin-polarised): 21 to 44 s each on 4 vCPUs (Intel Xeon).", "PBEsol+U search for the lowest filling of the orbitals (20 atoms, 12 k-points, spin-polarised, light settings): 2.9 min on 4 vCPUs (Intel Xeon).", "Together these used 19 vCPU-hours."]}}